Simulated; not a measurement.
{"formula": "TiRh6Zn5", "space_group": "Cmmm", "property": "plasma frequency and Fermi velocity", "method": {"name": "r²SCAN", "program": "The DFT code and BoltzTraP2 26.3.1", "known_error": "In our tests on 28 metals, its plasma frequencies missed the measured ones by 13% in the median and were mostly too high, most of all in the magnets Fe and FeSn, at 1.7 and 2.6 times the measured."}, "notes": ["BoltzTraP2 interpolated the bands from 605 irreducible k-points. The sums over the Fermi surface are at 300 K, without spin–orbit coupling. The plasma frequency is Drude's, unscreened. All electrons are taken to have one mean free path λ, which isn't calculated. Correlations that make electrons heavier are left out."], "structure": {"cell": {"a": 4.242, "b": 12.676, "c": 6.004}, "sites": [["Ti", "2a", 0, 0, 0], ["Rh", "4l", 0, 0.5, 0.2501], ["Rh", "8n", 0, 0.1662, 0.2497], ["Zn", "2d", 0, 0, 0.5], ["Zn", "4i", 0, 0.333, 0], ["Zn", "4j", 0, 0.3336, 0.5]], "relaxed_in": "r²SCAN", "starting_structure": "a calculated one from the Alexandria database"}, "values": {"plasma_frequency_eV": 4.72, "rms_fermi_velocity_1e5_m_per_s": 5.67, "resistivity_times_mean_free_path_1e-16_ohm_m2": 13.0, "lowest_plasma_frequency_eV": 4.22, "highest_plasma_frequency_eV": 5.47, "resistivity_times_mean_free_path_along_best_axis_1e-16_ohm_m2": 10.1, "resistivity_times_mean_free_path_along_worst_axis_1e-16_ohm_m2": 15.6}, "ground_state": {"method": "r²SCAN", "program": "dft", "energy_above_hull_meV_per_atom": 0, "magnetic_order": "none"}, "notes_on_the_results": {"notes": ["The plasma frequency is 5.47 eV along a, 4.39 along b and 4.22 along c, with a root mean square of 4.72. On their own k-mesh, these sums have 0.36 states per eV and atom at the Fermi level.", "The resistivity times λ is 10.1 × 10⁻¹⁶ Ω m² along a, 14.6 along b and 15.6 along c, with a harmonic mean of 13.0."]}, "run_times": {"this_property": ["r²SCAN single point with band energies, 5 runs (12 atoms, 270 k-points): from 9 s (bands at 99 k-points) to 18 s (bands at 320 k-points) on 16 vCPUs (AMD EPYC), summing to 71 s.", "BoltzTraP2, band interpolation and Boltzmann transport, 3 runs (12 atoms, 6 bands): from 6 s (99 irreducible k-points) to 9 s (605 irreducible k-points) on 4 vCPUs (AMD EPYC), summing to 23 s.", "Together these used 20 vCPU-minutes."]}}